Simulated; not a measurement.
{"formula": "KPuTeCl2", "space_group": "Cmcm", "property": "electric field gradients and quadrupole couplings", "method": {"name": "r²SCAN+rVV10", "program": "dft", "known_error": "These runs use the DFT code's usual PAW data, as the ground state did."}, "notes": ["The gradients are for atoms at rest. Vzz is the tensor's principal value of largest size. A coupling is the size of eQVzz/h, for the isotope's tabulated quadrupole moment Q (Stone, IAEA, INDC(NDS)-0833, 2021).", "Spin–orbit coupling is left out, which can move the gradients at and beside Pu and Te. In our tests it moved some heavy elements' by next to nothing, and Bi's in Bi₂Se₃ by over half.", "The gradients are those of the magnetic state, whose order, uneven filling of the orbitals or slight distortion can give a site a gradient or an asymmetry that the structure's symmetry forbids. Where it makes a site's atoms differ, the largest is given. An NQR line leaves out the hyperfine field of that order, which would split it.", "The remaining notes are on the crystal's structure and ground state.", "A partly filled 5f shell has several states in r²SCAN, and a calculation can end in one that is up to 0.1 eV per atom above the lowest, with another gap and another ranking of the magnetic orders.", "DFT can miss strong correlation in the 5f bands of plutonium, so the real states at the Fermi level may be quite different.", "Without a U, r²SCAN+rVV10 can turn an insulating oxide or halide with moments into a metal.", "r²SCAN+rVV10 can give a metal moments that are too large, or that the real one lacks, and can choose the wrong order."], "caution": "Some of these results are doubtful; see the notes after them.", "structure": {"cell": {"a": 4.454, "b": 16.567, "c": 8.815}, "sites": [["K", "4c", 0, 0.279, 0.25], ["Pu", "4a", 0, 0, 0], ["Te", "4c", 0, 0.5118, 0.25], ["Cl", "8f", 0, 0.1609, 0.5281]], "relaxed_in": "r²SCAN+rVV10", "starting_structure": "a calculated one from the Alexandria database"}, "values": {"sites": {"K": {"Vzz_1e21_V_per_m2": -1.21, "asymmetry": 0.45, "isotope": "39K", "quadrupole_coupling_size_MHz": 1.77, "highest_NQR_line_MHz": 0.915}, "Pu": {"Vzz_1e21_V_per_m2": null}, "Te": {"Vzz_1e21_V_per_m2": -6.01, "asymmetry": 0.31}, "Cl": {"Vzz_1e21_V_per_m2": 3.35, "asymmetry": 0.22, "Vzz_axis": "towards a neighbouring Pu", "isotope": "35Cl", "quadrupole_coupling_size_MHz": 6.62, "highest_NQR_line_MHz": 3.33}}}, "ground_state": {"method": "r²SCAN+rVV10", "program": "dft", "energy_above_hull_meV_per_atom": 60, "magnetic_order": "ferromagnetic", "kind_of_order_is_decided_in_this_method": false}, "notes_on_the_results": {"notes": ["In 10²¹ V/m², Vzz comes out as −18.5 (asymmetry 0.71) at Pu. That isn't given as a value, since the f shell may be partly filled, and this calculation can't be relied on for which of its orbitals are filled.", "By Löwdin's projections in the DFT code, Cl's p orbital along the axis of Vzz holds 1.79 electrons, and the two across it 1.88 each on average. These counts move charge from anions to cations, so they compare only between sites with like neighbours, and to about 0.03 electron. In our tests an imbalance of under 0.2 electron followed the gradient poorly.", "At K and Te, a coarser mesh of k-points may change the gradient by up to a quarter, or by 0.04 × 10²¹ V/m² where it is small.", "The remaining notes are on the crystal's structure and ground state.", "The ground state's moments on plutonium are the spins alone, without the orbital moments that spin–orbit coupling brings. The real moments on plutonium, and their order, may be quite different, or they may vanish.", "The magnetic order is undecided, since the lowest states are too close to rank with confidence.", "The magnetic order is in doubt, since the runs that ranked the orders may have filled the orbitals differently."]}, "run_times": {"this_property": ["r²SCAN+rVV10 single point with electric field gradients (10 atoms, 1,344 k-points, spin-polarised): 1.9 min on 16 vCPUs (Intel Xeon).", "r²SCAN+rVV10 single point with electric field gradients on a coarser k-mesh as a check (10 atoms, 600 k-points, spin-polarised): 3.0 min on 16 vCPUs (Intel Xeon).", "r²SCAN+rVV10 single point (10 atoms, 144 k-points, spin-polarised): 66 s on 16 vCPUs (Intel Xeon).", "Together these used 96 vCPU-minutes."]}}